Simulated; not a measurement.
{"formula": "BaIn2Sb2", "space_group": "R-3m", "property": "relaxed structure and formation energy", "method": {"name": "r²SCAN+rVV10", "program": "dft", "known_error": "On compounds with a large volume per atom in our tests, it missed measured formation enthalpies by 0.06 eV per atom and volumes by 1.7% on average. Its competing phases and elements may have used any of our builds. Put on one zero, their energies agreed within 0.13 meV per atom in nine of ten, but about one magnetic run in fifty ended in another state."}, "notes": ["A learned potential took the relaxation's first steps, and DFT finished it. No distortion of lower symmetry was looked for, except any that an order of spins or orbitals brings, so the crystal may be unstable against one.", "The values with spin–orbit coupling rest on a further run, with no atom moved. All the others leave it out.", "The hull is built from a list of measured and predicted phases of these elements, in the same method. Most of those were relaxed by a learned potential and then loosely by DFT, which in a few left the potential's cell as it was.", "The formation energy is relative to bcc Ba, fcc In and rhombohedral Sb.", "Its two gaps alone don't show whether spin–orbit coupling has inverted the bands."], "caution": "Some of these results are doubtful; see the notes after them.", "structure": {"cell": {"a": 4.621, "c": 28.648}, "sites": [["Ba", "3a", 0, 0, 0], ["In", "6c", 0, 0, 0.4515], ["Sb", "6c", 0, 0, 0.255]], "relaxed_in": "r²SCAN+rVV10", "before_relaxation": {"source": "a calculated one from the Open Quantum Materials Database", "space_group": "R-3m", "cell": {"a": 4.684, "c": 29.022}, "sites": [["Ba", "3a", 0, 0, 0], ["In", "6c", 0, 0, 0.4513], ["Sb", "6c", 0, 0, 0.2553]]}}, "values": {"formation_energy_eV_per_atom": -0.659, "energy_above_hull_meV_per_atom": 0, "cohesive_energy_eV_per_atom": 3.28, "band_gap_eV": 0.0, "states_at_fermi_level_per_eV_per_atom": 0.004, "unenhanced_sommerfeld_coefficient_mJ_per_K2_per_mol_of_atoms": 0.009, "density_g_per_cm3": 5.74, "volume_Å3_per_atom": 35.31, "magnetic_order": "none", "formation_energy_with_spin_orbit_eV_per_atom": -0.662, "band_gap_with_spin_orbit_eV": 0.15, "dimensions_of_bonding": 3, "is_polar": false, "nearest_neighbours_Å": {"In–In": 2.78, "In–Sb": 2.9, "Ba–Sb": 3.49}, "neighbours": {"Ba": "6 Sb at 3.49 Å [octahedron, angles 83 to 97°]", "In": "1 In at 2.78 Å and 3 Sb at 2.90 Å", "Sb": "3 In at 2.90 Å and 3 Ba at 3.49 Å"}, "lowest_mixture_of_other_formulas": [{"formula": "Ba5In4Sb6", "space_group": "Pmmn", "share_of_atoms": 0.545, "formation_energy_eV_per_atom": -0.953, "structure_is_from": "the Materials Project"}, {"formula": "InSb", "space_group": "F-43m", "share_of_atoms": 0.364, "formation_energy_eV_per_atom": -0.201, "structure_is_from": "the Materials Project"}, {"formula": "BaIn4", "space_group": "I4/mmm", "share_of_atoms": 0.091, "formation_energy_eV_per_atom": -0.516, "structure_is_from": "the Materials Project"}], "energy_above_that_mixture_meV_per_atom": -20}, "notes_on_the_results": {"notes": ["The states at the Fermi level are averaged over about 0.1 eV. The mesh of k-points doesn't resolve so few, so they and the Sommerfeld coefficient are only rough.", "Another structure of this formula, one built by analogy with a form of BaIn₂P₂, in space group P2_1/m, lies 1 meV per atom below the crystal, which counts as a tie, and its volume is about 3% smaller.", "The relaxed crystal is itself among the listed phases, one from OQMD.", "No moments survive from a start with parallel spins.", "Any gap is under 0.05 eV, as the valence and conduction bands touch or nearly do. They are at most 0.01 eV apart.", "Its bands, in r²SCAN+rVV10, touch or overlap only slightly, and that functional can close a real gap."]}, "run_times": {"relaxation_and_ground_state": ["The learned potential PET-MAD, first guess at the structure, which DFT may not use (5 atoms): 14 s on 4 vCPUs (AMD EPYC).", "r²SCAN+rVV10 single point (5 atoms, 50 k-points, spin-polarised): 10 s on 4 vCPUs (AMD EPYC).", "r²SCAN+rVV10 relaxation (5 atoms, 100 k-points, 6 steps): 15 s on 4 vCPUs (AMD EPYC).", "r²SCAN+rVV10 relaxation (5 atoms, 256 k-points, 5 steps): 7 s on 16 vCPUs (AMD EPYC).", "r²SCAN+rVV10 single point with band energies, 5 runs (5 atoms, 196 k-points): from 7 s (bands at 12 k-points) to 15 s (bands at 94 k-points) on 4 vCPUs (AMD EPYC), summing to 51 s.", "r²SCAN+rVV10 single point with band energies (5 atoms, 196 k-points, bands at 524 k-points): 11 s on 16 vCPUs (AMD EPYC).", "r²SCAN+rVV10 single point with density of states (5 atoms, 100 k-points, 800-point k-mesh for the density of states): 14 s on 4 vCPUs (AMD EPYC).", "r²SCAN+rVV10+SOC single point with density of states (5 atoms, 100 k-points, 800-point k-mesh for the density of states): 12 s on 16 vCPUs (AMD EPYC).", "r²SCAN+rVV10+SOC single point with band energies (5 atoms, 100 k-points, bands at 8 k-points): 14 s on 4 vCPUs (AMD EPYC).", "r²SCAN+rVV10+SOC single point with band energies (5 atoms, 100 k-points, with a search for the band edges over many further k-points): 15 s on 16 vCPUs (AMD EPYC).", "Together these used 20 vCPU-minutes."]}}